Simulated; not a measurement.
{"formula": "Sc3SiN", "space_group": "P4/mbm", "property": "orbital make-up of the electronic states", "method": {"name": "r²SCAN, with Löwdin's projections of the states", "program": "our DFT code", "known_error": "In our tests on 61 crystals, our DFT code and VASP agreed within 0.05 eV on a centre and 1 point on a share nine times in ten, but another choice of orbitals often changes a share by 10 to 60% of itself, and typically moves a centre by 0.1 eV, or by 0.3 for an early metal's d and 0.7 for a metal's p."}, "notes": ["Our DFT code projects the states on free atoms' orbitals, made orthogonal by Löwdin's method, and our own script averages over energy, so counts and shares are approximate.", "A shell's centre is the mean energy of the middle 80% of its filled states, over all its element's atoms, and its marks are the means around their 10% and 90% points. Its count includes its share of the bonds, so a formally empty shell has one too.", "What a shell has below the lowest energy that is counted, as in the 2s bands of N, O and F, is left out, so its count can be short.", "Energies are from the Fermi level, and states are counted down to −12 eV. A shell may have gaps between its marks, so its centre is a mean and needn't be a level. Weight in a distant band can pull a mark far out, and the centre too.", "Densities of states are of both spins, and are converged to about 5%, except beside narrow peaks and in dips. Those at the Fermi level are averaged over about 0.1 eV, so beside a steep edge they take in its tail.", "The rest of the states lies in shells that aren't named, such as most elements' outer s, or in no orbital, as between the atoms. Most metals' empty p shells aren't projected on, so their neighbours' counts and shares take in part of that weight.", "The d shell of Sc is wide enough to take in part of the neighbours' states, so its weight in the filled states and at the Fermi level can be too high."], "caution": "The crystal's structure or ground state is in some doubt; see the notes after the results.", "structure": {"cell": {"a": 6.074, "c": 4.424}, "sites": [["Sc", "2a", 0, 0, 0], ["Sc", "4h", 0.2018, 0.7018, 0.5], ["Si", "2d", 0, 0.5, 0], ["N", "2b", 0, 0, 0.5]], "relaxed_in": "r²SCAN", "starting_structure": "a calculated one, made by putting other elements into a structure from the Materials Project or the Crystallography Open Database and relaxing it with the learned potential PET-OMat"}, "values": {"filled_shells": {"Sc 3d": {"electrons_per_atom": 1.8, "centre_eV": -2.52, "lower_mark_eV": -5.8, "upper_mark_eV": -0.2}, "Si 3p": {"electrons_per_atom": 3.4, "centre_eV": -2.81, "lower_mark_eV": -4.4, "upper_mark_eV": -2.0}, "N 2p": {"electrons_per_atom": 4.2, "centre_eV": -4.58, "lower_mark_eV": -5.6, "upper_mark_eV": -3.4}}, "states_at_the_fermi_level_per_eV_per_atom": 0.6, "mean_states_per_eV_per_atom_in_ranges_from_the_fermi_level": {"−1.5 to 0 eV": 0.27, "−0.3 to 0 eV": 0.58, "0 to 0.3 eV": 0.69, "0 to 1.5 eV": 0.82}, "shares_at_the_fermi_level_percent": {"Sc 3d": 87, "Si 3p": 3, "N 2p": 2, "the rest": 8}, "states_at_the_fermi_level_per_eV_per_atom_of_its_element": {"Sc 3d": 0.88, "Si 3p": 0.1, "N 2p": 0.054}}, "ground_state": {"method": "r²SCAN", "program": "our DFT code", "energy_above_hull_meV_per_atom": 66, "magnetic_order": "ferromagnetic"}, "notes_on_the_results": {"notes": ["Within 1.5 eV of the Fermi level the density of states, per eV and atom and averaged over about 0.1 eV, is highest (1.14) at +0.90 eV. Within 1.5 eV of the Fermi level it is lowest (0.025) at −1.35 eV.", "The remaining notes are on the crystal's structure and ground state.", "DFT often gives a metal weak moments that the real one lacks, so this one's may not be real."]}, "run_times": {"this_property": ["Our DFT code, r²SCAN single point with density of states (10 atoms, 288 k-points, 1,815-point k-mesh for the density of states, spin-polarised): 24 s on 16 vCPUs (AMD EPYC)."]}}